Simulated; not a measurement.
{"formula": "CuU3O10", "space_group": "P-1", "property": "band gap", "method": {"name": "HSE06, without phonons or spin–orbit coupling, but for the values that name the coupling", "program": "dft", "known_error": "In our tests on nine magnetic oxides of copper, HSE06's gap was always wider than the measured one, by 1.4 eV on average."}, "notes": ["Whether the gap is direct is judged in the zone of the magnetic cell, which is twice as large as the crystal's primitive cell and folds its bands.", "Excitations within a partly filled d shell can absorb light far below this gap.", "That is with the moments along c, and is only an estimate, since a magnet's band edges may be other states in the two methods.", "The remaining notes are on the crystal's structure and ground state.", "r²SCAN can choose the wrong magnetic order, or give one to a crystal that really has none."], "structure": {"cell": {"a": 5.608, "b": 5.62, "c": 7.59, "alpha": 71.04, "beta": 69.92, "gamma": 70.61}, "sites": [["Cu", "1a", 0, 0, 0], ["U", "1b", 0, 0, 0.5], ["U", "2i", 0.4547, 0.5445, 0.7701], ["O", "2i", 0.0821, 0.9274, 0.7492], ["O", "2i", 0.2392, 0.3296, 0.8619], ["O", "2i", 0.2909, 0.6869, 0.4689], ["O", "2i", 0.3141, 0.2346, 0.3521], ["O", "2i", 0.3061, 0.7019, 0.0363]], "relaxed_in": "r²SCAN", "starting_structure": "a calculated one from the Materials Project"}, "values": {"band_gap_eV": 3.23, "gap_type": "indirect, but nearly direct", "least_direct_gap_eV": 3.25, "band_gap_with_spin_orbit_eV": 3.08, "sizes_of_the_largest_moments_within_atomic_spheres_μB": {"Cu": 0.76}}, "ground_state": {"method": "r²SCAN", "program": "dft", "energy_above_hull_meV_per_atom": 0, "band_gap_eV": 1.23, "band_gap_with_spin_orbit_eV": 1.07, "magnetic_order": "antiferromagnetic"}, "notes_on_the_results": {"notes": ["The gap with spin–orbit coupling is HSE06's, less the 0.15 eV that the coupling takes from the gap in r²SCAN on this structure."]}, "run_times": {"this_property": ["HSE06 single point with band energies (28 atoms, 24 k-points, bands at 4 k-points, spin-polarised): 16 min on 16 vCPUs (AMD EPYC)."]}}